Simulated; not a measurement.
{"formula": "Sc4Fe2Ga5", "space_group": "P2/m", "property": "orbital make-up of the electronic states", "method": {"name": "r²SCAN, with Löwdin's projections of the states", "program": "our DFT code", "known_error": "In our tests on 61 crystals, our DFT code and VASP agreed within 0.05 eV on a centre and 1 point on a share nine times in ten, but another choice of orbitals often changes a share by 10 to 60% of itself, and typically moves a centre by 0.1 eV, or by 0.3 for an early metal's d and 0.7 for a metal's p."}, "notes": ["Our DFT code projects the states on free atoms' orbitals, made orthogonal by Löwdin's method, and our own script averages over energy, so counts and shares are approximate.", "A shell's centre is the mean energy of the middle 80% of its filled states, over all its element's atoms, and its marks are the means around their 10% and 90% points. Its count includes its share of the bonds, so a formally empty shell has one too.", "Energies are from the Fermi level, and states are counted down to −12 eV, or −17 for Sc 3d, Ga 4s and Ga 4p. A shell may have gaps between its marks, so its centre is a mean and needn't be a level. Weight in a distant band can pull a mark far out, and the centre too.", "Densities of states are of both spins, and are converged to about 5%, except beside narrow peaks and in dips. Those at the Fermi level are averaged over about 0.1 eV, so beside a steep edge they take in its tail.", "The rest of the states lies in shells that aren't named, such as most elements' outer s, or in no orbital, as between the atoms. Most metals' empty p shells aren't projected on, so their neighbours' counts and shares take in part of that weight.", "The d shell of Sc is wide enough to take in part of the neighbours' states, so its weight in the filled states and at the Fermi level can be too high.", "The remaining notes are on the crystal's structure and ground state.", "r²SCAN puts the magnetic metals Cr, Fe and Co too low in energy beside many of their compounds, so one that has been made can seem unstable, most of all where that element is among its competing phases.", "r²SCAN can give a metal moments that are too large, or that the real one lacks, and can choose the wrong order."], "values": {"filled_shells": {"Sc 3d": {"electrons_per_atom": 1.9, "centre_eV": -1.77, "lower_mark_eV": -5.0, "upper_mark_eV": -0.3}, "Fe 3d": {"electrons_per_atom": 6.8, "centre_eV": -2.1, "lower_mark_eV": -3.5, "upper_mark_eV": -0.5}, "Ga 4s": {"electrons_per_atom": 1.2, "centre_eV": -6.38, "lower_mark_eV": -9.0, "upper_mark_eV": -2.5}, "Ga 4p": {"electrons_per_atom": 2.3, "centre_eV": -2.8, "lower_mark_eV": -7.0, "upper_mark_eV": -0.6}}, "states_at_the_fermi_level_per_eV_per_atom": 0.65, "mean_states_per_eV_per_atom_in_ranges_from_the_fermi_level": {"−1.5 to 0 eV": 0.74, "−0.3 to 0 eV": 0.67, "0 to 0.3 eV": 0.61, "0 to 1.5 eV": 0.58}, "shares_at_the_fermi_level_percent": {"Sc 3d": 40, "Ga 4p": 28, "Fe 3d": 22, "Ga 4s": 2, "the rest": 8}, "states_at_the_fermi_level_per_eV_per_atom_of_its_element": {"Sc 3d": 0.71, "Fe 3d": 0.8, "Ga 4s": 0.03, "Ga 4p": 0.4}}, "structure": {"cell": {"a": 6.831, "b": 3.232, "c": 8.787, "beta": 95.11}, "sites": [["Sc", "2m", 0.244, 0, 0.5558], ["Sc", "2m", 0.3381, 0, 0.1326], ["Fe", "2n", 0.4423, 0.5, 0.3738], ["Ga", "1b", 0, 0.5, 0], ["Ga", "2n", 0.0663, 0.5, 0.3009], ["Ga", "2n", 0.3099, 0.5, 0.8379]], "relaxed_in": "r²SCAN", "starting_structure": "a guess, made by putting other elements into a structure that a learned potential had relaxed, and scaling its cell"}, "ground_state": {"method": "r²SCAN", "program": "our DFT code", "energy_above_hull_meV_per_atom": 162, "magnetic_order": "antiferromagnetic"}, "notes_on_the_results": {"notes": ["Within 1.5 eV of the Fermi level the density of states, per eV and atom and averaged over about 0.1 eV, is highest (0.93) at −0.50 eV. Within 1.5 eV of the Fermi level it is lowest (0.51) at +0.60 eV."]}, "run_times": {"this_property": ["Our DFT code, r²SCAN single point with density of states (22 atoms, 132 k-points, 800-point k-mesh for the density of states, spin-polarised): 3.3 min on 16 vCPUs (AMD EPYC)."]}}